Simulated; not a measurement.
{"property": "binding energies and charge levels of a defect pair", "host": "silicon", "formula": "Si", "space_group": "Fd-3m", "defect": "Se on a site of Si next to an interstitial Ni", "symbol": "Se_Si–Ni_i", "method": "The defects' values and the gaps are calculated by DFT, and not measured. The main ones are the hybrid HSE06's, with r²SCAN's beside them where those were obtained. The program is the DFT code, a plane-wave PAW code, at 420 eV, with one mean-value k-point in each supercell. In every functional the cell is held at r²SCAN's lattice, and the host's sites and the distances between them are r²SCAN's. At each charge r²SCAN relaxed many starts in the small cell (sites, bonds made or broken, spins and random moves), and the best of those in the main cell. HSE06 then relaxed the best few at the charges that might be stable, with further starts where a carrier might settle on one atom. In the main cell the lowest states' energies add r²SCAN's change from that k-point to a 2×2×2 mesh. Charged cells have Kumagai and Oba's correction (Phys. Rev. B 89, 195205), by our own code, with the static permittivity. Band edges are the perfect crystal's in the same functional, a hybrid's from a coarse mesh plus r²SCAN's change to a fine one, and they aren't shifted to the measured gap. As a check of the size, r²SCAN's lowest structures were relaxed again in the large cell. There is no spin–orbit coupling, dispersion term or vibrational energy. Each run's spin is collinear and fixed. Open shells with no net spin were tried only on dangling bonds in a covalent crystal, or where some moments had turned over by themselves. Holes on separate anions were mostly tried only with parallel spins, so their net spin is undecided.", "known_error": "Against 60 measured levels of pairs, most of them in Si and none a deep one in an oxide, this method's HSE06 missed by 0.09 eV on average and by at most 0.42, so close levels or spins may be in the wrong order, and 14 of the 60 came out metastable or at or beyond a band's edge. Against 18 measured binding energies HSE06 missed by 0.21 eV on average and by at most 0.74, nearly always binding too strongly. Other functionals' values weren't checked against measurements. Levels in wide-gap oxides and nitrides are probably less sure, since they move with the share of exact exchange. The large cell moved about 95% of r²SCAN's levels and bindings by 0.09 eV or less, though it tends to move a layered host's further. Searching 61 defects again, with three times the random moves, found a lower state in HSE06 for 5 of them, by 0.2 to 0.5 eV, and at 7 of 183 stable charges.", "definitions": "The two parts are nearest neighbours of their kinds of site, and an interstitial lies beside its partner or on an atom beside it. A binding energy is the separate parts' energy less the pair's, so it's positive where they attract. At a fixed charge the parts share it in the cheapest way that their counted states allow, which may leave a hole (h⁺) or an electron (e⁻) to the crystal. At a given Fermi level each has its own stable charge, and electrons come and go at that level. A neutral defect is the lowest of its neutral state and its charged ones with their carriers given to the crystal, at the band's edge or self-trapped. Each charge has the lowest sites, shape and spin that were found for it, so a level may join states on unlike sites. Levels are thermodynamic. Stable charges, structures and unlabelled values are HSE06's. A level at or just beyond an edge is of a localised state, and may lie inside the real gap, above all where HSE06's is too narrow. Another functional's values are for the same charges, from its own valence band, and may lie outside its own gap. They're left out where no such state was obtained in it, or its lowest isn't counted. A state isn't counted if a carrier has over 30% of its weight spread on the far half of the atoms, so shallow, hydrogen-like levels are missing, and such a donor or acceptor shows as charged across the gap. Nor is one in which the host breaks down at an extreme charge, by joining its anions with more holes than the parts bring or by further atoms leaving their sites, though most that have a milder charge's shape do count, as do most pairs with v_O at +2. Such states weren't searched in full. A state's energy is its cell's less the perfect cell's, with its electrons exchanged at the valence band's top and no reservoir for its atoms. Its nearest atoms are in Å from its middle. An atom's moment is the spin in its share of the cell, which can be a neighbour's dangling bond's. A small v is a vacancy.", "notes_with_values_in_HSE06_unless_they_name_another_method": [], "band_gap_eV": {"HSE06": 1.14, "r2SCAN": 0.77}, "binding_energies": {"at_fixed_charge": [{"reaction": "Se_Si(+2) + Ni_i(0) → Se_Si–Ni_i(+2)", "binding_eV": {"HSE06": -0.02, "r2SCAN": -0.05, "r2SCAN_in_the_large_cell": -0.04}}, {"reaction": "Se_Si(+1) + Ni_i(0) → Se_Si–Ni_i(+1)", "binding_eV": {"HSE06": 0.04, "r2SCAN": 0.03, "r2SCAN_in_the_large_cell": 0.03}}, {"reaction": "Se_Si(0) + Ni_i(0) → Se_Si–Ni_i(0)", "binding_eV": {"HSE06": 0.16, "r2SCAN": 0.18, "r2SCAN_in_the_large_cell": 0.18}}], "by_fermi_level_in_HSE06": [{"fermi_level": "the valence band's top", "reaction": "Se_Si(+2) + Ni_i(0) → Se_Si–Ni_i(+2)", "binding_eV": {"HSE06": -0.02}}, {"fermi_level": "mid-gap", "reaction": "Se_Si(+1) + Ni_i(0) → Se_Si–Ni_i(+1)", "binding_eV": {"HSE06": 0.04}}, {"fermi_level": "the conduction band's bottom", "reaction": "Se_Si(0) + Ni_i(0) → Se_Si–Ni_i(0)", "binding_eV": {"HSE06": 0.16}}], "between_neutral_defects_in_HSE06": {"binding_eV": {"HSE06": 0.16}, "with_their_carriers_in_the_crystal": []}}, "stable_charges_in_HSE06": [2, 1, 0], "charge_transition_levels": [{"transition": "(+2/+1)", "above_valence_band_eV": {"HSE06": 0.48, "r2SCAN": 0.14, "r2SCAN_in_the_large_cell": 0.14}, "below_conduction_band_in_HSE06_eV": 0.67}, {"transition": "(+1/0)", "above_valence_band_eV": {"HSE06": 0.78, "r2SCAN": 0.43, "r2SCAN_in_the_large_cell": 0.43}, "below_conduction_band_in_HSE06_eV": 0.36}], "parts_alone": {"Se_Si": {"stable_charges_in_HSE06": [2, 1, 0], "charge_transition_levels": [{"transition": "(+2/+1)", "above_valence_band_eV": {"HSE06": 0.54, "r2SCAN": 0.22, "r2SCAN_in_the_large_cell": 0.22}, "below_conduction_band_in_HSE06_eV": 0.61}, {"transition": "(+1/0)", "above_valence_band_eV": {"HSE06": 0.9, "r2SCAN": 0.58, "r2SCAN_in_the_large_cell": 0.57}, "below_conduction_band_in_HSE06_eV": 0.24}]}, "Ni_i": {"stable_charges_in_HSE06": [0], "charge_transition_levels": [], "levels_at_or_just_beyond_an_edge_in_HSE06": [{"transition": "(+1/0)", "above_valence_band_eV": {"HSE06": -0.02}, "below_conduction_band_in_HSE06_eV": 1.16}]}}, "states": [{"method": "HSE06, with r²SCAN's change to the finer mesh in its energy", "charge": 2, "stable_for_fermi_levels_eV": [0.0, 0.48], "net_spin_μB": 0, "structure": "One Ni lies between the sites, with 1 Se at 2.30 Å and 5 Si at 2.30 to 2.43 Å. One Se lies on a 4-fold site of Si, with 1 Ni at 2.30 Å and 4 Si at 2.44 to 2.67 Å. Those two atoms are 2.30 Å apart.", "energy_eV": {"HSE06": -10671.107}, "of_which_Kumagai_Oba_correction_eV": 0.564, "nearest_atoms": ["Ni 0.25 1.09 -0.25", "Se -0.25 -1.09 0.25", "Si 1.23 0.54 1.75", "Si -1.75 0.54 -1.23", "Si 1.11 3.20 -1.11", "Si 2.53 1.81 0.22", "Si -0.22 1.81 -2.53", "Si 1.20 -2.42 -1.20", "Si -1.73 -2.42 1.73"]}, {"method": "HSE06, with r²SCAN's change to the finer mesh in its energy", "charge": 1, "stable_for_fermi_levels_eV": [0.48, 0.78], "net_spin_μB": 1, "structure": "One Ni lies between the sites, with 5 Si at 2.31 to 2.41 Å and 1 Se at 2.44 Å. One Se lies on a 4-fold site of Si, with 1 Ni at 2.44 Å and 4 Si at 2.46 to 2.68 Å. Those two atoms are 2.43 Å apart. Its largest moments, in μB, are 0.11 on Si, 0.10 on Si, 0.10 on Si and 0.10 on Si.", "energy_eV": {"HSE06": -10670.629}, "of_which_Kumagai_Oba_correction_eV": 0.185, "nearest_atoms": ["Ni 0.24 1.17 -0.24", "Se -0.24 -1.17 0.24", "Si 1.23 0.49 1.74", "Si -1.74 0.49 -1.23", "Si 1.12 3.14 -1.12", "Si 2.53 1.74 0.20", "Si -0.21 1.74 -2.54", "Si 1.21 -2.52 -1.21", "Si -1.71 -2.51 1.71", "Si -1.61 3.09 1.60"], "next_state_found": {"method": "HSE06", "higher_by_eV": {"HSE06": 0.33}, "net_spin_μB": 1, "structure": "One Se lies between the sites, with 1 Ni at 2.29 Å and 4 Si at 2.37 to 3.04 Å. One Ni lies between the sites, with 1 Se at 2.29 Å and 6 Si at 2.32 to 2.85 Å. A 4-fold site of Si is empty, 1.11 Å from the Se and 1.57 Å from the Ni. Those two atoms are 2.29 Å apart. Its largest moments, in μB, are 0.55 on Ni and 0.17 on Si."}}, {"method": "HSE06, with r²SCAN's change to the finer mesh in its energy", "charge": 0, "stable_for_fermi_levels_eV": [0.78, 1.14], "net_spin_μB": 0, "structure": "One Se lies on a 4-fold site of Si, with 4 Si at 2.47 to 2.64 Å. One Ni lies between the sites, with 6 Si at 2.26 to 2.42 Å. Those two atoms are 3.25 Å apart.", "energy_eV": {"HSE06": -10669.847}, "of_which_Kumagai_Oba_correction_eV": 0, "nearest_atoms": ["Se -0.19 0.21 1.60", "Ni 0.19 -0.21 -1.60", "Si 1.29 -1.32 0.04", "Si -1.65 -1.19 -2.59", "Si 1.18 1.63 -2.58", "Si -0.21 0.20 -3.93", "Si -0.22 -2.56 -1.25", "Si 2.55 0.21 -1.24", "Si -1.64 -1.22 3.00", "Si 1.23 1.66 3.04", "Si -1.65 1.63 0.01", "Si -2.98 0.19 -1.24", "Si -0.19 2.97 -1.23"], "next_state_found": {"method": "HSE06, with r²SCAN's change to the finer mesh in its energy", "higher_by_eV": {"HSE06": 0.02}, "net_spin_μB": 0, "structure": "One Se lies on a 4-fold site of Si, with 4 Si at 2.44 to 2.69 Å and 1 Ni at 2.69 Å. One Ni lies between the sites, with 5 Si at 2.25 to 2.38 Å and 1 Se at 2.69 Å. Those two atoms are 2.69 Å apart."}}, {"method": "HSE06, with r²SCAN's change to the finer mesh in its energy", "charge": -1, "stable_for_fermi_levels_eV": null, "net_spin_μB": 1, "structure": "One Se lies between the sites, with 1 Ni at 2.26 Å and 4 Si at 2.34 to 2.92 Å. One Ni lies between the sites, with 1 Se at 2.26 Å and 5 Si at 2.27 to 2.70 Å. A 4-fold site of Si is empty, 1.22 Å from the Se and 1.49 Å from the Ni. Those two atoms are 2.26 Å apart. No atom near it has a moment of 0.1 μB.", "energy_eV": {"HSE06": -10668.429}, "of_which_Kumagai_Oba_correction_eV": 0.008}, {"method": "HSE06, with r²SCAN's change to the finer mesh in its energy", "charge": -2, "stable_for_fermi_levels_eV": null, "net_spin_μB": 0, "structure": "One Ni lies between the sites, with 6 Si at 2.31 to 2.37 Å and 1 Se at 2.49 Å. One Se lies 0.67 Å from a 4-fold site of Si, with 4 Si at 2.46 to 2.96 Å and 1 Ni at 2.49 Å. Those two atoms are 2.49 Å apart.", "energy_eV": {"HSE06": -10667.045}, "of_which_Kumagai_Oba_correction_eV": 0.178}], "search": {"charges_tried": [-2, -1, 0, 1, 2, 3, 4], "r2SCAN_relaxations_in_the_small_cell": 396, "r2SCAN_relaxations_in_the_main_cell": 41, "HSE06_relaxations": 16}, "host_crystal": {"lattice": "relaxed in r²SCAN", "primitive_cell_Å": ["0.0000 2.7221 -2.7221", "-2.7221 -2.7221 0.0000", "0.0000 2.7221 2.7221"], "atoms_Å": ["Si -2.0415 0.6805 -2.0416", "Si -0.6805 2.0416 2.0416"], "static_permittivity_in_r2SCAN_xx_yy_zz": [11.7, 11.7, 11.7], "supercells": {"small": {"atoms": 64, "nearest_image_Å": 10.9}, "main": {"atoms": 216, "nearest_image_Å": 16.3, "matrix": [[-3, -6, -3], [-3, 0, 3], [-3, 0, -3]], "k_point": [0.23, -0.23, -0.25]}, "large": {"atoms": 512, "nearest_image_Å": 21.8}}}, "run_times": ["search of many r²SCAN relaxations, four at a time, in the small cell, 12 runs (64 to 65 atoms): 690 to 1,437 s each on 16 vCPUs (AMD EPYC).", "r²SCAN relaxation, in the main cell, 42 runs: 70 to 546 s each on 8 vCPUs (AMD EPYC, Intel Xeon).", "HSE06 band edges, in the primitive cell (2 atoms): 7 s on 32 vCPUs (AMD EPYC).", "r²SCAN band edges, in the primitive cell, 2 runs (2 atoms): 6 to 14 s each on 32 vCPUs (AMD EPYC).", "HSE06 relaxation, in the main cell, 17 runs: 7 to 51 s each on one H100.", "r²SCAN single point, in the main cell on 2×2×2 k-points, 19 runs: 87 to 310 s each on 16 vCPUs (AMD EPYC).", "r²SCAN single point, in the main cell, 8 runs: 75 to 185 s each on 8 vCPUs (AMD EPYC).", "r²SCAN relaxation, in the large cell: 113 s on 32 vCPUs (AMD EPYC).", "r²SCAN relaxation, in the large cell, 3 runs: 12 to 19 s each on one H100."]}